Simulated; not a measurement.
{"formula": "Mn2NbSe6", "space_group": "C2/m", "property": "vacancy", "of": {"defect": "Mn vacancy", "charge": 0}, "method": {"name": "r²SCAN+rVV10 supercell, relaxed in a fixed cell", "program": "dft", "known_error": "In 25 pure metals the vacancy's energy was 0.3 eV from the measured one on average and up to 1.1 eV off; no alloy or metallic compound was checked, and of magnetic compounds only two oxides, whose O vacancies were 0.3 and 0.9 eV too high."}, "notes": ["It is in a ferromagnetic supercell of 54 atoms that repeats every 10.7 Å.", "In the compound the chemical potential of Mn is at most its element's, and wherever it is lower, the vacancy costs less by as much.", "The remaining notes are on the crystal's structure and ground state.", "Without a U, r²SCAN+rVV10 can turn an insulating sulfide or selenide with moments into a metal, as r²SCAN did GaV₄S₈ in our tests, though most such metals had no gap in HSE06 either.", "r²SCAN+rVV10 can give a metal moments that are too large, or that the real one lacks, and can choose the wrong order."], "caution": "Some of these results are doubtful; see the notes after them.", "values": {"formation_energy_with_its_atom_put_in_its_element_eV": 3.14, "the_same_with_no_atom_moved_eV": 3.71, "element_as": "antiferromagnetic δ-Mn (space group Im-3m, lower in r²SCAN+rVV10 than its usual form)", "change_of_net_moment_muB": -6.6}, "structure": {"cell": {"a": 13.425, "b": 3.561, "c": 8.561, "beta": 106.36}, "sites": [["Mn", "4i", 0.3322, 0, 0.6672], ["Nb", "2a", 0, 0, 0], ["Se", "4i", 0.1448, 0, 0.5235], ["Se", "4i", 0.1967, 0, 0.1415], ["Se", "4i", 0.4735, 0, 0.2061]], "relaxed_in": "r²SCAN+rVV10", "starting_structure": "a calculated one from the Alexandria database"}, "ground_state": {"method": "r²SCAN+rVV10", "program": "dft", "energy_above_hull_meV_per_atom": 43, "magnetic_order": "ferromagnetic"}, "notes_on_the_results": {"notes": ["Relaxing moves the nearest atoms: 6 Se by between 0.25 Å inwards and 0.14 Å outwards.", "A learned potential (PET-OMat) gave DFT its first guess. It finds the crystal itself ready to distort, which may be its own error, so it didn't look for other minima, and one may be lower."]}, "run_times": {"this_property": ["The learned potential PET-OMat, relaxations of a supercell with a vacancy (53 atoms, 1 defect position): 40 s on 16 vCPUs (AMD EPYC).", "r²SCAN+rVV10 relaxation in a fixed cell, 2 runs (16 k-points, spin-polarised): 2.4 min (54 atoms, 7 steps) and 2.6 min (53 atoms, 8 steps) on 16 vCPUs (AMD EPYC).", "r²SCAN+rVV10 single point, 3 runs (spin-polarised): from 55 s (53 atoms, 16 k-points) to 5.6 min (53 atoms, 144 k-points) on 16 vCPUs, summing to 8.7 min.", "r²SCAN+rVV10 single point (9 atoms, 96 k-points, spin-polarised): 25 s on 4 vCPUs (Intel Xeon).", "Together these used 3.9 vCPU-hours.", "Its runs, timed or not, include those on the perfect crystal, but not any shared ones behind its element's energy."]}}